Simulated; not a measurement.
{"fragment": "MoO2", "formula": "MoO2", "covered_by": "O*, 12 in the cell, or 8.9 a nm²", "face": "Mo₃Si(110)", "about": "Part of a network of reactions for the thermal atomic layer deposition of Mo3Si on itself. The slab was cut from the crystal at rev-vdW-DF2's lattice (a = 4.891 Å), and is 6.7 Å thick, with its lowest 44% of atoms held and Si outermost. In rev-vdW-DF2 it had the lowest surface energy of 15 endings of 5 low-index faces that aren't polar, each in its smallest cell, at chemical potentials midway between those of the film's equilibria with its two neighbouring solids. In rev-vdW-DF2's tests of this slab with Cl, CO and an adatom, a finer k-mesh than the energies' moved an energy of adsorption by up to 0.008 eV (0.5%), a wider cell (where the site was the same) by 0.005 eV (0.3%), and more held layers by 0.05 eV (3.1%), where the percentages are of those energies' mean size.", "method": "Plane-wave PAW DFT in our DFT code. rev-vdW-DF2 made the structures and vibrations, from starts that learned potentials proposed, and r²SCAN+rVV10, optB88-vdW and RPBE are single points on those structures. optB88-vdW is close kin to rev-vdW-DF2, so their agreement shows little. RPBE has no dispersion, so it binds large fragments too weakly, to the slab and to each other. A star marks what is adsorbed. Energies are electronic, with no zero-point energy unless they say so. PET-MAD ran with D3 dispersion. The slab is Mo48Si24, with its lowest 32 atoms held, in a cell of 1.35 nm² by 22.5 Å, with a dipole correction. Its k-mesh is 2×2 shifted for structures and 3×3 shifted for energies, which are extrapolated from a Gaussian smearing of 0.2 eV. Each energy had a search for lower electronic states. rev-vdW-DF2's also tested for a magnet, and the other methods have spin only where it found one. In a bond or a structure the slab's atoms are marked (s) and the layer's (l), and z is from the slab's highest atom under the layer alone. Atoms count as bonded within 1.22 times the sum of their covalent radii plus 0.1 Å, and hollows of different stacking aren't told apart. Wavenumbers are with the slab held still, so by the reduced mass the stretch of a bond to one of its atoms is too low, by up to about half where that atom is much the lighter. The layer is held still too, so the stretch of a heavy atom's bond to one of its light atoms can be several times too low. The layer's copies are spectators, and whatever the equation names is added to them. Every structure has that same count, which stay whole on the slab but are arranged anew, and its energy is taken against the layer alone, as its own search arranged it, which needn't be the lowest way. What is added can squeeze the spectators into the rest of a small cell, which can cost more than on a wide face at this coverage. Only a metal atom that is added, bare or in a complex, may bond to spectators, and not if one of its ligands is their like. Any other bond to one counts as another species, and so as another step. Whether such a layer would form, or last at a process's temperature, isn't tested here.", "the_layer_alone_in_rev-vdW-DF2": {"copies_by_their_bonds": {"O to 2 Mo and 1 Si": 12}}, "known_errors": ["Against 9 binding energies of H, O and small molecules on Ru, Rh and Ir, derived from measurements, the mean absolute error was 0.33 eV (29% of the mean size) in rev-vdW-DF2, 0.49 (43%) in r²SCAN+rVV10, 0.33 (29%) in optB88-vdW and 0.29 (25%) in RPBE. In rev-vdW-DF2, all of them were too strong. RPBE's error is mostly that of NH₃ and two alkanes, which it binds too weakly or not at all. In rev-vdW-DF2, 7 differences between them of over 0.2 eV (0.61 on average) were 25% off, and 100% had the right sign. So rev-vdW-DF2 missed our pass mark (0.2 eV and 25%, with differences under 50% off and 85% right in sign). Trends between faces are barely tested. No measured case had a halogen, a precursor or a large ligand, or was on Mo or a compound.", "In all 26 whole reactions that were checked against tabulated enthalpies (of metal halides, carbonyls and RuO₄), all four methods put the way from the gaseous precursor to the film too far uphill, by a mean 1.6 to 1.9 eV a molecule (47% to 57% of the mean size). Their spread doesn't show this error, and how it's shared among the steps is unknown.", "That check is of clean faces. Among spectators only two values were checked, water's binding among O on Ru and CO's barrier to burning among O on Rh (with 0.44 of a layer, against the measured 0.5), and the mean absolute error was 0.18 eV (20% of the mean size) in rev-vdW-DF2, 0.33 (37%) in r²SCAN+rVV10, 0.18 (21%) in optB88-vdW and 0.27 (30%) in RPBE. These are too few for a pass.", "A lower arrangement may exist. A fragment that is no step's reactant has seldom had such a start.", "Of 161 random states and tops on covered faces, a search twice as long from another seed found one lower by over 0.1 eV for 29 (18%), by 1.12 eV at most, and only a higher one for 25. It found one for 1 of the 2 that had none.", "In 14 random cases with no spin in the narrower cells, VASP's r²SCAN+rVV10 gave the saddles' heights over their two ends within 0.008 eV of this program's on average (1.0% of their mean size), and 0.04 eV at worst."], "search": "The learned potential PET-MAD relaxed 64 starts, and then 32 changes to the lowest. Some were set aside, as it bonded to a spectator (19 starts). Another learned potential relaxed the lowest again. DFT relaxed 3 of the proposed structures.", "reaction": "MoO2(g) → MoO2*", "its_energy_eV": {"covered": {"rev-vdW-DF2": -5.87, "r²SCAN+rVV10": -6.2, "optB88-vdW": -5.84, "RPBE": -4.49, "range": "1.71 eV, 31% of their mean size (0.36 eV without RPBE)", "signs": "agree"}, "clean": {"rev-vdW-DF2": -5.83, "r²SCAN+rVV10": -5.94, "optB88-vdW": -5.75, "RPBE": -4.67}}, "rise_from_the_clean_face_eV": {"rev-vdW-DF2": -0.04, "r²SCAN+rVV10": -0.26, "optB88-vdW": -0.09, "RPBE": 0.18, "range": "0.44 eV, 309% of their mean size (0.22 eV without RPBE)", "signs": "differ, but only by RPBE's"}, "in_rev-vdW-DF2": {"bonded": "Mo to 3 Mo and 3 Si; O to 1 Si (×2)", "bonded_on_the_clean_face": "Mo to 3 Mo and 3 Si; O to 1 Si (×2)", "bonds_to_the_slab_Å": {"Mo1–Si(s)": [2.42, 2.64, 2.65], "Mo1–Mo(s)": [2.76, 2.88, 3.08], "O2–Si(s)": [1.72], "O3–Si(s)": [1.69]}, "own_bonds_Å": {"Mo1–O2": 1.87, "Mo1–O3": 1.89}, "bader_charge_e": -1.45, "bader_charges_e": {"Mo1": 1.06, "O2": -1.25, "O3": -1.26}, "work_function_eV": {"the_layer_alone": 5.66, "with_it": 5.69}, "to_the_nearest_spectators_Å": ["O2–O(l) 2.66", "O3–O(l) 2.77", "Mo1–O(l) 3.20"], "structure_Å": "Mo1 0.00 0.00 1.05; O2 1.29 -1.21 1.65; O3 -1.54 0.76 1.84; Mo(s) -0.97 1.17 -1.63; Mo(s) 1.06 -0.22 -1.61; Mo(s) -1.45 -1.66 -0.60; Si(s) 1.06 1.91 0.00; Si(s) -2.51 0.63 0.46; Si(s) 1.29 -2.14 0.20; O(l) 1.10 -3.71 0.75; O(l) -3.70 1.77 0.44; O(l) -3.03 -0.96 0.65"}, "doubts": ["Some of these results are doubtful; see the notes after them."], "notes_on_the_results": {"doubts": ["MoO2*, with the layer, moves an atom of the slab by about 1.09 Å, so it doesn't simply lie on the face as that was cut."]}, "run_times": ["a search for a fragment's layers with the learned potential PET-MAD (104 atoms): 3,660 s on 16 vCPUs (AMD EPYC).", "anneals by molecular dynamics, and relaxations with a learned potential, and not DFT (84 atoms): 90 s on one shared H100.", "relaxations with a learned potential, and not DFT, 2 runs (84 to 87 atoms): 1 to 2 s each on one shared H100.", "rev-vdW-DF2 relaxation of a slab in our DFT code, 8 runs (84 to 87 atoms): 78 to 400 s each on 16 vCPUs (AMD EPYC, Intel Xeon).", "rev-vdW-DF2 single point on a slab in our DFT code, with a search for lower electronic states, 5 runs (84 to 87 atoms): 24 to 751 s each on 16 vCPUs (AMD EPYC, Intel Xeon).", "a search for a fragment's poses with the learned potential PET-MAD (75 atoms): 308 s on 16 vCPUs (AMD EPYC).", "a search for a fragment's poses among spectators with the learned potential PET-MAD (87 atoms): 338 s on 16 vCPUs (AMD EPYC).", "r²SCAN+rVV10 single point on a slab in our DFT code, with a search for lower electronic states, 3 runs (84 to 87 atoms): 195 to 275 s each on 16 vCPUs (AMD EPYC, Intel Xeon).", "optB88-vdW single point on a slab in our DFT code, with a search for lower electronic states, 3 runs (84 to 87 atoms): 46 to 174 s each on 16 vCPUs (AMD EPYC, Intel Xeon).", "RPBE single point on a slab in our DFT code, with a search for lower electronic states, 3 runs (84 to 87 atoms): 38 to 119 s each on 16 vCPUs (AMD EPYC, Intel Xeon).", "rev-vdW-DF2 force constants of an adsorbate by finite differences in our DFT code (87 atoms): 498 s on 16 vCPUs (Intel Xeon)."]}